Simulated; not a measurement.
{"formula": "Cs6I5", "space_group": "C2/m", "property": "band gap", "method": {"name": "HSE06, without phonons or spin–orbit coupling, but for the values that name the coupling", "program": "dft", "known_error": "We have no test on such magnets, and in our tests on 44 magnetic insulators of 3d metals HSE06 missed the measured gap by 0.7 eV on average."}, "notes": ["Whether the gap is direct is judged in the zone of the magnetic cell, which is twice as large as the crystal's primitive cell and folds its bands.", "That is with the moments along c, and is only an estimate, since a magnet's band edges may be other states in the two methods.", "The remaining notes are on the crystal's structure and ground state.", "r²SCAN+rVV10 can choose the wrong magnetic order, or give one to a crystal that really has none."], "values": {"band_gap_eV": 0.58, "gap_type": "indirect", "least_direct_gap_eV": 0.74, "band_gap_with_spin_orbit_eV": 0.58}, "structure": {"cell": {"a": 9.386, "b": 16.24, "c": 9.382, "beta": 109.55}, "sites": [["Cs", "4i", 0.2545, 0, 0.7501], ["Cs", "8j", 0.2457, 0.336, 0.7461], ["I", "2a", 0, 0, 0], ["I", "4g", 0, 0.3299, 0], ["I", "4h", 0, 0.1658, 0.5]], "relaxed_in": "r²SCAN+rVV10", "starting_structure": "a calculated one from the Alexandria database"}, "ground_state": {"method": "r²SCAN+rVV10", "program": "dft", "energy_above_hull_meV_per_atom": 55, "band_gap_eV": 0.6, "band_gap_with_spin_orbit_eV": 0.6, "magnetic_order": "antiferromagnetic"}, "notes_on_the_results": {"notes": ["Spin–orbit coupling doesn't change the gap in r²SCAN+rVV10 on this structure, and so is taken not to change HSE06's.", "The remaining notes are on the crystal's structure and ground state.", "Each spin is spread over several atoms or lies between them. The spin density's absolute value adds up to 0.95 μB per formula unit, and the moments within atomic spheres, without their signs, to 0.11. The state that counts as parallel spins has a net moment of 1.00 μB per formula unit."]}, "run_times": {"this_property": ["HSE06 single point with band energies (22 atoms, 3 k-points, bands at 5 k-points, spin-polarised): 55 s on 32 vCPUs (Intel Xeon)."]}}